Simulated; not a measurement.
{"formula": "LaVO4", "space_group": "P2_1/c", "property": "point defect", "of": {"defect": "Cl on O's site", "site": ["O", "4e", 0.3424, 0.6054, 0.0181]}, "method": {"name": "r²SCAN supercell at one k-point, searched from several starting structures in PBEsol, relaxed in VASP, given its energies by single points in our DFT code, corrected for its size, and set against HSE06's band edges", "program": "VASP 6.6.1 for the supercells' structures, with our DFT code for their energies, our DFT code for the band edges and the permittivity, and pydefect 0.10.1 for the correction", "known_error": "Twenty donors' levels were 0.15 eV from measured ones on average, but the seven deeper than 0.1 eV were 0.4 off and the worst 1.4; formation energies were 0.5 eV off for Schottky and Frenkel pairs, nearly all in halides, and a like calculation of neutral oxygen vacancies was 0.8 eV off. All those tests but the oxygen vacancies' had VASP's energies for the supercells, and not our DFT code's. The cells weren't relaxed again in our DFT code, which would usually change the energies only slightly. A capture's relaxation and emission peak are more sensitive to that."}, "notes": ["Only the nearest neighbours are listed, so longer bonds may be left out. In such a compound of V, HSE06's gap may be too wide as well as too narrow, and the levels' depths err with it. The edges' error also passes into the formation energies of charged states, and of those with a shallow or localised carrier.", "The remaining notes are on the crystal's structure and ground state.", "A real form can lie above another if it is made at high pressure or temperature. DFT can also misrank two forms, as r²SCAN puts rutile above anatase, and hcp Co above bcc.", "In our tests on thirteen oxides of pentavalent V, the gap in r²SCAN was from 13% narrower than the measured one to 30% wider, and more often wider."], "caution": "Some of these results are doubtful; see the notes after them.", "values": {"host_band_gap_eV": 5.15, "stable_charges": [1, 0], "further_charges_may_be_stable": true, "transition_levels": [{"charges": "+1/0", "above_valence_band_eV": 3.47, "below_conduction_band_eV": 1.68}], "formation_energy_with_fermi_level_at_valence_band_top_eV": {"+1": -1.78, "0": 1.69}, "formation_energy_with_fermi_level_in_mid_gap_eV": 0.79, "growth_for_these_energies": {"favours_the_defect": "most", "chemical_potentials_from_elements_at_0_K_eV": {"Cl": -1.77, "O": -2.83}, "in_equilibrium_with": ["solid V₃O₅ from the Materials Project", "solid LaOCl from the Materials Project", "solid La₃VO₄Cl₆ (structure by analogy)"]}, "unpaired_electrons": {"+1": 0, "0": 1}, "capture_of_a_carrier": {"charge_before": 0, "captures": "hole", "zero_phonon_line_eV": 3.47, "relaxation_energy_eV": 0.96, "mean_phonon_energy_meV": 73, "huang_rhys_factor": 13.1, "classical_barrier_to_nonradiative_capture_eV": 1.63, "emission_peak_if_radiative_eV": 2.51, "emission_width_at_300_K_eV": 0.66}}, "structure": {"cell": {"a": 6.724, "b": 7.29, "c": 8.4, "beta": 125.73}, "sites": [["La", "4e", 0.1756, 0.1564, 0.2781], ["V", "4e", 0.3138, 0.6649, 0.1988], ["O", "4e", 0.1116, 0.6562, 0.6141], ["O", "4e", 0.1814, 0.0016, 0.7541], ["O", "4e", 0.3424, 0.6054, 0.0181], ["O", "4e", 0.391, 0.2202, 0.1183]], "relaxed_in": "r²SCAN", "starting_structure": "a measured one from the Crystallography Open Database"}, "ground_state": {"method": "r²SCAN", "program": "our DFT code", "energy_above_hull_meV_per_atom": 10, "magnetic_order": "none"}, "notes_on_the_results": {"notes": ["Charges from +1 to −1 were calculated, in a supercell of 72 atoms whose images lie 9.9 Å apart. There, at one mean-value k-point, away from Γ, VASP relaxed eleven defect structures with PBEsol, and then, with r²SCAN, the best at each charge that the defect held. A relaxation stops, often at its first step in the second functional, once it is predicted to gain under 4 meV more in the first or 8 meV in the second, and that gain is counted. One that runs out of steps may have up to 50 meV left. The size correction (after Kumagai and Oba) uses a static permittivity of 13.4 to 18.7 by axis. Of three sites it is on the one that is lowest at a charge of +1, by 0.13 and 0.32 eV in PBEsol. Its other charges were started only there, and on another site its levels may differ. Of the four sites that O has, only three were calculated.", "Aligned by the mean electrostatic potential, HSE06's valence-band top lies 0.67 eV below r²SCAN's, and its conduction-band bottom 0.58 eV above r²SCAN's, whose gap is 3.90 eV with the supercell's settings. Unless it is said below, a deep level stays put while those edges move, so its depth changes by that edge's shift.", "The formation energies and levels are from single points in our DFT code with r²SCAN, at the same k-point, on the structures that VASP relaxed: the perfect cell's and the defect's at charges of +1 and 0. The elements' energies are our DFT code's too, as the chemical potentials are. The structures, the spins, the orbitals that decide which states count and the relaxation that follows a capture are VASP's. So are r²SCAN's own gap and band edges above, and the energy by which the perfect crystal traps a carrier, which therefore compares only roughly with the energies here.", "At a charge of +1, it has 2 V at 2.43 to 3.03 Å, 3 O at 2.74 to 2.85 Å and 3 La at 2.84 to 3.11 Å, where O had 2 V at 1.69 to 3.07 Å, 2 La at 2.51 to 2.66 Å and 3 O at 2.62 to 2.81 Å, and lies 0.3 Å off the site, and one V atom has moved 0.9 Å away from the defect's site. At a charge of 0, with one unpaired electron and 87% of the atoms' spin on one V, it has 2 V at 2.38 to 3.03 Å, 3 O at 2.80 to 2.85 Å and 3 La at 2.84 to 3.10 Å, where O had 2 V at 1.69 to 3.07 Å, 2 La at 2.51 to 2.66 Å and 3 O at 2.62 to 2.81 Å, and one V atom has moved 0.8 Å away from the defect's site.", "At a charge of 0 the defect can capture a hole from the valence-band top, which frees 3.47 eV. The atoms then move, by 2.6 amu^½ Å in mass-weighted distance, and give 0.96 eV to phonons, so the emission peaks at 2.51 eV. Of that relaxation, 0.30 eV is the correction for the cell's size, mostly for the ions' polarisation beyond it. The motion and its forces are only those within the cell. By the forces that set off that motion, the phonons' mean energy is 73 meV, and so the Huang–Rhys factor is 13. That makes the band 0.63 eV wide at half its height in the cold, and 0.66 eV at 300 K. The two states' parabolas cross 1.6 eV up, which is the classical barrier to capture without light. Any error in HSE06's gap passes into these energies. Stiff modes rule the phonons' mean energy, so the Huang–Rhys factor is a lower bound. The hole is taken from its band's edge, though by this method it first traps itself in this crystal, by 0.49 eV, which would lower the zero-phonon line by as much. In our tests in GaN, this method's emission peaks were 0.15 to 0.9 eV too low.", "At a charge of −1 the extra electrons spread widely from each of the search's usual starting structures that settled in PBEsol, whose conduction band lies too low. So three distorted starting structures were relaxed again at a k-point where that band lies 0.08 eV higher. None gave a settled structure with those electrons localised in the gap. A DX centre isn't ruled out.", "Cl₂ and O₂ are taken as no richer than at 1000 K and 1 bar, and all else is at 0 K. With the Fermi level less than 1.78 eV above the valence-band top its energy is below zero, so it would form until it had pushed the Fermi level back.", "The remaining notes are on the crystal's structure and ground state.", "The crystal lies 10 meV per atom above another structure of this formula, one from the Materials Project in space group I4_1/amd."]}, "run_times": {"this_property": ["Our DFT code, r²SCAN single point, 4 runs: from 26 s (24 atoms, 36 k-points) to 60 s (72 atoms, 1 k-point, charged cell) on 4 vCPUs (Intel Xeon), summing to 3.1 min.", "Our DFT code, HSE06 single point with band energies (24 atoms, 20 k-points, bands at 3 k-points): 2.5 min on 16 vCPUs (AMD EPYC).", "Our DFT code, r²SCAN single point with band energies (24 atoms, 60 k-points, bands at 4 k-points): 11 s on 16 vCPUs (AMD EPYC).", "Our DFT code, r²SCAN DFPT Γ-point phonons, permittivity and Born charges with their ground state (24 atoms, 36 k-points, further k-points of its own for the field's response): 1.7 min on 16 vCPUs (AMD EPYC).", "pydefect, finite-size charge corrections, 12 runs: 2 to 4 s each on 4 vCPUs, summing to 30 s.", "Its runs, timed or not, include those on the perfect crystal, and any on an element, but not those behind its hull of competing phases."]}}